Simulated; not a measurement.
{"formula": "Mg2SeS", "space_group": "P3m1", "property": "surface energy and band edges", "of": {"face": "(1 1 -2 0)", "termination": "Mg2SeS, with Mg2SeS at 2.06 Å beneath it as cut"}, "method": {"name": "r²SCAN on a slab, with HSE06 for the band edges that are marked so", "program": "dft", "known_error": "In our tests on ten faces, ionisation energies were on average 0.4 eV off in HSE06 and 0.8 in r²SCAN, and up to 1.1 and 1.7 too low (MgO), and seven faces' affinities 0.3 and 0.4 eV off on average, and up to 0.9 and 1.2; the surface energy is untested."}, "notes": ["The cut breaks 4.2 Mg–S (2.48 Å) and 4.2 Mg–Se (2.54 Å) bonds per nm², for the two new faces together.", "The slab is bare and stoichiometric. A learned potential (PET-OMat) chose its cut and starting positions, from which r²SCAN relaxed it, with its middle held. A reconstruction may have been missed.", "The remaining notes are on the crystal's structure and ground state.", "The gap in r²SCAN is typically 20 to 30% too narrow, by our tests."], "structure": {"cell": {"a": 4.123, "c": 6.64}, "sites": [["Mg", "1a", 0, 0, 0], ["Mg", "1b", "1/3", "2/3", 0.4769], ["Se", "1a", 0, 0, 0.6111], ["S", "1b", "1/3", "2/3", 0.1073]], "relaxed_in": "r²SCAN", "starting_structure": "a calculated one from the Open Quantum Materials Database", "slab": {"atoms": 40, "thickness_A": 20.6, "surface_cell": {"a": 6.64, "b": 7.14, "gamma": 90.0}}}, "values": {"surface_energy_J_per_m2": 0.55, "ionisation_energy_eV": 6.56, "electron_affinity_eV": 3.02, "ionisation_energy_hse06_eV": 6.89, "electron_affinity_hse06_eV": 3.04, "gap_at_face_eV": 3.54, "tensile_surface_stress_averaged_over_directions_N_per_m": 0.1, "outer_atoms_move_out_from_slab_middle_A": {"Mg": {"least": -0.48, "greatest": -0.31}, "S": -0.06, "Se": 0.27}}, "ground_state": {"method": "r²SCAN", "program": "dft", "energy_above_hull_meV_per_atom": 21, "magnetic_order": "none"}, "run_times": {"this_property": ["The learned potential PET-OMat, first guess at the structure, which DFT may not use (4 atoms): 13 s on 4 vCPUs (AMD EPYC).", "The learned potential PET-OMat, screening and relaxations of candidate slabs, 4 runs (at most 128 atoms): from 37 s (1 face) to 3.4 min (12 faces) on 16 vCPUs (AMD EPYC), summing to 6.2 min.", "r²SCAN relaxation in a fixed cell, 4 runs (cell with vacuum): from 14 s (16 atoms, 12 k-points, 4 steps) to 30 s (40 atoms, 9 k-points, 4 steps) on 16 vCPUs (AMD EPYC), summing to 79 s.", "r²SCAN single point, 14 runs: from 7 s (4 atoms, 144 k-points) to 76 s (4 atoms, 2,058 k-points) on 4 vCPUs (AMD EPYC), summing to 8.2 min.", "r²SCAN single point, 5 runs (cell with vacuum): from 23 s (40 atoms, 12 k-points) to 2.2 min (40 atoms, 56 k-points) on 16 vCPUs (AMD EPYC), summing to 5.8 min.", "r²SCAN single point with band energies, 2 runs (cell with vacuum): 28 s (24 atoms, 20 k-points, bands at 26 k-points) and 50 s (40 atoms, 12 k-points, bands at 20 k-points) on 16 vCPUs (AMD EPYC).", "r²SCAN single point with band energies, 2 runs (4 atoms, bands at 1 k-point): 5 s (75 k-points) and 6 s (100 k-points) on 4 vCPUs (AMD EPYC).", "HSE06 single point with band energies (4 atoms, 75 k-points, bands at 1 k-point): 9 s on 16 vCPUs (AMD EPYC).", "HSE06 single point, 2 runs (cell with vacuum): 17 s (16 atoms, 6 k-points) and 29 s (28 atoms, 4 k-points) on 16 vCPUs (AMD EPYC).", "Together these used 4.7 vCPU-hours.", "These runs were for 5 cuts of its faces together."]}}